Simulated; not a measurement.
{"series": "Responses to fields and strains: ZnO with n Mn on cation sites, in a cell of 48 formula units, stress-free", "what_changes": "the number n", "about": "These values are gathered from the members' own records, and the series may have further members that aren't given here. A pair of members is compared in the methods that have both. The methods disagree on it if two put it in opposite orders, each by more than any stated margin, and it's otherwise too close to tell if one is within that margin. Signs are counted likewise. A percentage is null where the mean size is within the margin. Agreement between methods doesn't show that they're right.", "quantities": [{"quantity": "the wurtzite phase's static permittivity along c", "methods_and_checks": ["DFT, for one domain at 0 K, from structures that the learned potential PET-MAD proposed. Each functional has its own relaxations. Against measurements, the static permittivity of stress-free cells in r²SCAN+rVV10 had errors of +12 to +18% (2 values) in ZnO and its alloys."], "members": [{"member": "n = 0 (Zn48O48)", "r²SCAN+rVV10": 9.52, "r²SCAN": 9.65, "PBEsol": 10.86, "LDA": 10.11, "HSE06": 9.04}, {"member": "n = 2 (Zn46Mn2O48)", "note": "No value in r²SCAN+rVV10. Its gap is under 0.3 eV, so no response was calculated. Its own record lists a doubt. In r²SCAN the wurtzite phase's gap is under 0.6 eV, where a functional's error in the gap can weigh heavily on the responses.", "r²SCAN": 9.9, "HSE06": 9.07}, {"member": "n = 4 (Zn44Mn4O48)", "note": "No value in r²SCAN+rVV10. Its gap is under 0.3 eV, so no response was calculated.", "HSE06": 9.12}, {"member": "n = 8 (Zn40Mn8O48)", "note": "No value in r²SCAN+rVV10. Its gap is under 0.3 eV, so no response was calculated.", "HSE06": 9.19}, {"member": "n = 12 (Zn36Mn12O48)", "note": "No value in r²SCAN+rVV10. Its gap is under 0.3 eV, so no response was calculated. Its own record lists a doubt. In the wurtzite phase the DFT code warned of lower_energy_magnetic_state.", "HSE06": 9.3}, {"member": "n = 16 (Zn32Mn16O48)", "note": "No value in r²SCAN+rVV10. Its gap is under 0.3 eV, so no response was calculated. Its own record lists a doubt. In the wurtzite phase the DFT code warned of lower_energy_magnetic_state.", "HSE06": 9.4}], "agreement": {"margin": 0.05, "all methods": {"on_each_member's_sign": {"agree": 2, "disagree": 0}, "on_each_pair's_order": {"agree": 0, "disagree": 0, "too_close_to_tell": 1}}, "r²SCAN against HSE06": {"on_each_member's_sign": {"agree": 2, "disagree": 0}, "on_each_pair's_order": {"agree": 0, "disagree": 0, "too_close_to_tell": 1}, "mean_difference": 0.72, "mean_absolute_difference_as_percent_of_the_mean_size": 8.0, "mean_absolute_difference_in_changes_between_members_as_percent_of_their_mean_size": null}}}, {"quantity": "the wurtzite phase's e33, in C/m²", "methods_and_checks": ["DFT, for one domain at 0 K, from structures that the learned potential PET-MAD proposed. Each functional has its own relaxations. Against measurements, the constants e of stress-free cells in r²SCAN+rVV10 had errors of +9 to +43% (3 values) in ZnO and its alloys."], "members": [{"member": "n = 0 (Zn48O48)", "r²SCAN+rVV10": 1.33, "r²SCAN": 1.26, "PBEsol": 1.25, "LDA": 1.32, "HSE06": 1.16}, {"member": "n = 2 (Zn46Mn2O48)", "note": "No value in r²SCAN+rVV10. Its gap is under 0.3 eV, so no response was calculated. Its own record lists a doubt. In r²SCAN the wurtzite phase's gap is under 0.6 eV, where a functional's error in the gap can weigh heavily on the responses.", "r²SCAN": 1.27, "HSE06": 1.16}, {"member": "n = 4 (Zn44Mn4O48)", "note": "No value in r²SCAN+rVV10. Its gap is under 0.3 eV, so no response was calculated.", "HSE06": 1.17}, {"member": "n = 8 (Zn40Mn8O48)", "note": "No value in r²SCAN+rVV10. Its gap is under 0.3 eV, so no response was calculated.", "HSE06": 1.17}, {"member": "n = 12 (Zn36Mn12O48)", "note": "No value in r²SCAN+rVV10. Its gap is under 0.3 eV, so no response was calculated. Its own record lists a doubt. In the wurtzite phase the DFT code warned of lower_energy_magnetic_state.", "HSE06": 1.19}, {"member": "n = 16 (Zn32Mn16O48)", "note": "No value in r²SCAN+rVV10. Its gap is under 0.3 eV, so no response was calculated. Its own record lists a doubt. In the wurtzite phase the DFT code warned of lower_energy_magnetic_state.", "HSE06": 1.2}], "agreement": {"margin": 0.015, "all methods": {"on_each_member's_sign": {"agree": 2, "disagree": 0}, "on_each_pair's_order": {"agree": 0, "disagree": 0, "too_close_to_tell": 1}}, "r²SCAN against HSE06": {"on_each_member's_sign": {"agree": 2, "disagree": 0}, "on_each_pair's_order": {"agree": 0, "disagree": 0, "too_close_to_tell": 1}, "mean_difference": 0.105, "mean_absolute_difference_as_percent_of_the_mean_size": 9.1, "mean_absolute_difference_in_changes_between_members_as_percent_of_their_mean_size": null}}}, {"quantity": "the wurtzite phase's d33 with its plane clamped, in pm/V", "methods_and_checks": ["DFT, for one domain at 0 K, from structures that the learned potential PET-MAD proposed. Each functional has its own relaxations. Against measurements, the constants d of stress-free cells in r²SCAN+rVV10 had errors of +71 to +122% (2 values) in ZnO and its alloys."], "members": [{"member": "n = 0 (Zn48O48)", "r²SCAN+rVV10": 5.95, "r²SCAN": 5.71, "PBEsol": 5.75, "LDA": 5.51, "HSE06": 5.3}, {"member": "n = 2 (Zn46Mn2O48)", "note": "No value in r²SCAN+rVV10. Its gap is under 0.3 eV, so no response was calculated. Its own record lists a doubt. In r²SCAN the wurtzite phase's gap is under 0.6 eV, where a functional's error in the gap can weigh heavily on the responses.", "r²SCAN": 5.81, "HSE06": 5.39}, {"member": "n = 4 (Zn44Mn4O48)", "note": "No value in r²SCAN+rVV10. Its gap is under 0.3 eV, so no response was calculated.", "HSE06": 5.51}, {"member": "n = 8 (Zn40Mn8O48)", "note": "No value in r²SCAN+rVV10. Its gap is under 0.3 eV, so no response was calculated.", "HSE06": 5.73}, {"member": "n = 12 (Zn36Mn12O48)", "note": "No value in r²SCAN+rVV10. Its gap is under 0.3 eV, so no response was calculated. Its own record lists a doubt. In the wurtzite phase the DFT code warned of lower_energy_magnetic_state.", "HSE06": 6.03}, {"member": "n = 16 (Zn32Mn16O48)", "note": "No value in r²SCAN+rVV10. Its gap is under 0.3 eV, so no response was calculated. Its own record lists a doubt. In the wurtzite phase the DFT code warned of lower_energy_magnetic_state.", "HSE06": 6.3}], "agreement": {"margin": 0.05, "all methods": {"on_each_member's_sign": {"agree": 2, "disagree": 0}, "on_each_pair's_order": {"agree": 1, "disagree": 0}}, "r²SCAN against HSE06": {"on_each_member's_sign": {"agree": 2, "disagree": 0}, "on_each_pair's_order": {"agree": 1, "disagree": 0}, "mean_difference": 0.415, "mean_absolute_difference_as_percent_of_the_mean_size": 7.8, "mean_absolute_difference_in_changes_between_members_as_percent_of_their_mean_size": 11.1}}}, {"quantity": "the wurtzite phase's thickness coupling kt², in %", "methods_and_checks": ["DFT, for one domain at 0 K, from structures that the learned potential PET-MAD proposed. Each functional has its own relaxations. This quantity wasn't checked against measurements in ZnO."], "members": [{"member": "n = 0 (Zn48O48)", "r²SCAN+rVV10": 8.6, "r²SCAN": 7.8, "PBEsol": 6.9, "LDA": 7.5, "HSE06": 7.1}, {"member": "n = 2 (Zn46Mn2O48)", "note": "No value in r²SCAN+rVV10. Its gap is under 0.3 eV, so no response was calculated. Its own record lists a doubt. In r²SCAN the wurtzite phase's gap is under 0.6 eV, where a functional's error in the gap can weigh heavily on the responses.", "r²SCAN": 7.7, "HSE06": 7.2}, {"member": "n = 4 (Zn44Mn4O48)", "note": "No value in r²SCAN+rVV10. Its gap is under 0.3 eV, so no response was calculated.", "HSE06": 7.4}, {"member": "n = 8 (Zn40Mn8O48)", "note": "No value in r²SCAN+rVV10. Its gap is under 0.3 eV, so no response was calculated.", "HSE06": 7.6}, {"member": "n = 12 (Zn36Mn12O48)", "note": "No value in r²SCAN+rVV10. Its gap is under 0.3 eV, so no response was calculated. Its own record lists a doubt. In the wurtzite phase the DFT code warned of lower_energy_magnetic_state.", "HSE06": 8.0}, {"member": "n = 16 (Zn32Mn16O48)", "note": "No value in r²SCAN+rVV10. Its gap is under 0.3 eV, so no response was calculated. Its own record lists a doubt. In the wurtzite phase the DFT code warned of lower_energy_magnetic_state.", "HSE06": 8.3}], "agreement": {"margin": 0.15, "all methods": {"on_each_member's_sign": {"agree": 2, "disagree": 0}, "on_each_pair's_order": {"agree": 0, "disagree": 0, "too_close_to_tell": 1}}, "r²SCAN against HSE06": {"on_each_member's_sign": {"agree": 2, "disagree": 0}, "on_each_pair's_order": {"agree": 0, "disagree": 0, "too_close_to_tell": 1}, "mean_difference": 0.6, "mean_absolute_difference_as_percent_of_the_mean_size": 8.4, "mean_absolute_difference_in_changes_between_members_as_percent_of_their_mean_size": null}}}, {"quantity": "the wurtzite phase's C33, in GPa", "methods_and_checks": ["DFT, for one domain at 0 K, from structures that the learned potential PET-MAD proposed. Each functional has its own relaxations. Against measurements, the stiffness of stress-free cells in r²SCAN+rVV10 had errors of −19 to +14% (5 values) in ZnO and its alloys."], "members": [{"member": "n = 0 (Zn48O48)", "r²SCAN+rVV10": 223.0, "r²SCAN": 221.0, "PBEsol": 217.0, "LDA": 239.0, "HSE06": 219.0}, {"member": "n = 2 (Zn46Mn2O48)", "note": "No value in r²SCAN+rVV10. Its gap is under 0.3 eV, so no response was calculated. Its own record lists a doubt. In r²SCAN the wurtzite phase's gap is under 0.6 eV, where a functional's error in the gap can weigh heavily on the responses.", "r²SCAN": 218.0, "HSE06": 216.0}, {"member": "n = 4 (Zn44Mn4O48)", "note": "No value in r²SCAN+rVV10. Its gap is under 0.3 eV, so no response was calculated.", "HSE06": 212.0}, {"member": "n = 8 (Zn40Mn8O48)", "note": "No value in r²SCAN+rVV10. Its gap is under 0.3 eV, so no response was calculated.", "HSE06": 205.0}, {"member": "n = 12 (Zn36Mn12O48)", "note": "No value in r²SCAN+rVV10. Its gap is under 0.3 eV, so no response was calculated. Its own record lists a doubt. In the wurtzite phase the DFT code warned of lower_energy_magnetic_state.", "HSE06": 197.0}, {"member": "n = 16 (Zn32Mn16O48)", "note": "No value in r²SCAN+rVV10. Its gap is under 0.3 eV, so no response was calculated. Its own record lists a doubt. In the wurtzite phase the DFT code warned of lower_energy_magnetic_state.", "HSE06": 191.0}], "agreement": {"margin": 1.5, "all methods": {"on_each_member's_sign": {"agree": 2, "disagree": 0}, "on_each_pair's_order": {"agree": 1, "disagree": 0}}, "r²SCAN against HSE06": {"on_each_member's_sign": {"agree": 2, "disagree": 0}, "on_each_pair's_order": {"agree": 1, "disagree": 0}, "mean_difference": 2.0, "mean_absolute_difference_as_percent_of_the_mean_size": 0.9, "mean_absolute_difference_in_changes_between_members_as_percent_of_their_mean_size": 0.0}}}]}